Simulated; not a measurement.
{"formula": "YScNi2Sb2", "space_group": "Pm", "property": "orbital make-up of the electronic states", "method": {"name": "r²SCAN, with Löwdin's projections of the states", "program": "our DFT code", "known_error": "In our tests on 61 crystals, our DFT code and VASP agreed within 0.05 eV on a centre and 1 point on a share nine times in ten, but another choice of orbitals often changes a share by 10 to 60% of itself, and typically moves a centre by 0.1 eV, or by 0.3 for an early metal's d and 0.7 for a metal's p."}, "notes": ["Our DFT code projects the states on free atoms' orbitals, made orthogonal by Löwdin's method, and our own script averages over energy, so counts and shares are approximate.", "A shell's centre is the mean energy of the middle 80% of its filled states, over all its element's atoms, and its marks are the means around their 10% and 90% points. Its count includes its share of the bonds, so a formally empty shell has one too.", "Energies are from the valence-band top, and states are counted down to −12 eV, or −17 for Y 4d, Sc 3d, Sb 5s and Sb 5p. A shell may have gaps between its marks, so its centre is a mean and needn't be a level. Weight in a distant band can pull a mark far out, and the centre too.", "The shares of the highest filled and the lowest empty state are means over any states that are degenerate with them. Those within 0.3 eV can differ, since a flatter band nearby can outweigh that state.", "The rest of the states lies in shells that aren't named, such as most elements' outer s, or in no orbital, as between the atoms. Most metals' empty p shells aren't projected on, so their neighbours' counts and shares take in part of that weight.", "The d shells of Y and Sc are wide enough to take in part of the neighbours' states, so their weight in the filled states can be too high.", "These states are calculated without spin–orbit coupling, which would split Sb 5p."], "caution": "The crystal's structure or ground state is in some doubt; see the notes after the results.", "values": {"filled_shells": {"Y 4d": {"electrons_per_atom": 2.3, "centre_eV": -2.74, "lower_mark_eV": null, "upper_mark_eV": -0.8}, "Sc 3d": {"electrons_per_atom": 1.9, "centre_eV": -2.23, "lower_mark_eV": -5.9, "upper_mark_eV": -0.7}, "Ni 3d": {"electrons_per_atom": 8.9, "centre_eV": -1.98, "lower_mark_eV": -3.3, "upper_mark_eV": -1.2}, "Sb 5s": {"electrons_per_atom": 1.5, "centre_eV": -10.08, "lower_mark_eV": -10.7, "upper_mark_eV": -7.9}, "Sb 5p": {"electrons_per_atom": 3.8, "centre_eV": -3.43, "lower_mark_eV": -5.2, "upper_mark_eV": -1.1}}, "shares_within_0.3_eV_of_the_valence_band_top_percent": {"Sc 3d": 34, "Y 4d": 28, "Sb 5p": 18, "Ni 3d": 11, "the rest": 8}, "shares_within_0.3_eV_of_the_conduction_band_bottom_percent": {"Ni 3d": 35, "Y 4d": 24, "Sc 3d": 21, "Sb 5p": 13, "the rest": 6}, "shares_of_the_highest_filled_state_percent": {"Sc 3d": 42, "Y 4d": 33, "Sb 5p": 12, "Ni 3d": 2, "the rest": 10}, "shares_of_the_lowest_empty_state_percent": {"Ni 3d": 41, "Y 4d": 30, "Sc 3d": 13, "Sb 5p": 12, "the rest": 4}}, "structure": {"cell": {"a": 8.79, "b": 4.386, "c": 13.163, "beta": 109.38}, "sites": [["Y", "1a", 0, 0, 0], ["Y", "1a", 0.2495, 0, 0.5001], ["Y", "1a", 0.5016, 0, 0.002], ["Y", "1b", 0.125, 0.5, 0.7493], ["Sc", "1a", 0.7471, 0, 0.4981], ["Sc", "1b", 0.376, 0.5, 0.2518], ["Sc", "1b", 0.6249, 0.5, 0.7484], ["Sc", "1b", 0.8739, 0.5, 0.2503], ["Ni", "1a", 0.1882, 0, 0.8755], ["Ni", "1a", 0.4413, 0, 0.3727], ["Ni", "1a", 0.6859, 0, 0.8692], ["Ni", "1a", 0.9296, 0, 0.3724], ["Ni", "1b", 0.0656, 0.5, 0.1328], ["Ni", "1b", 0.3236, 0.5, 0.628], ["Ni", "1b", 0.567, 0.5, 0.1334], ["Ni", "1b", 0.8043, 0.5, 0.6202], ["Sb", "1a", 0.125, 0, 0.2515], ["Sb", "1a", 0.382, 0, 0.7503], ["Sb", "1a", 0.6264, 0, 0.2535], ["Sb", "1a", 0.8661, 0, 0.7445], ["Sb", "1b", 0.2527, 0.5, 0.0053], ["Sb", "1b", 0.5043, 0.5, 0.498], ["Sb", "1b", 0.7506, 0.5, 0.0002], ["Sb", "1b", 0.9899, 0.5, 0.4959]], "relaxed_in": "r²SCAN", "starting_structure": "a calculated one from the Open Quantum Materials Database"}, "ground_state": {"method": "r²SCAN", "program": "our DFT code", "energy_above_hull_meV_per_atom": 14, "magnetic_order": "none"}, "notes_on_the_results": {"notes": ["Part of Y 4d lies far down, among the s bands, which pull its lower mark down to −7.6 eV, so that isn't given as a value.", "The remaining notes are on the crystal's structure and ground state.", "The ground state's band edges weren't searched for again with spin–orbit coupling, so its gap with that may be too wide.", "Without spin–orbit coupling, a narrow gap in r²SCAN of a compound of Sb, Te, Hg or Tl can be too wide as well as too narrow."]}, "run_times": {"this_property": ["Our DFT code, r²SCAN single point with density of states (24 atoms, 84 k-points, 455-point k-mesh for the density of states): 4.0 min on 16 vCPUs (AMD EPYC)."]}}